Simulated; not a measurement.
{"formula": "TiNi6Al3", "space_group": "P2_1/m", "property": "Bader charges", "method": {"name": "r²SCAN, with Bader's analysis of the density", "program": "our DFT code", "known_error": "In our tests on over 100 crystals, our DFT code's and VASP's mean charges of an element differed by 0.01 e in the median, and by about 0.3 e at most, in perchlorates, where our DFT code's match a calculation with all the electrons."}, "notes": ["Sites are numbered by element in the order of the structure's list, and are given only where an element's atoms differ by 0.05 e or more.", "A Bader charge is not an oxidation state: in a salt it's usually smaller, and in an alloy it also counts how the atoms share the space.", "Our own script averages the atoms' charges, and gives any maximum of the density on a bond between two like atoms of a non-metal or metalloid to those atoms.", "Electrons between the atoms, as in an electride, count as an atom's unless the density has a maximum there."], "structure": {"cell": {"a": 7.477, "b": 3.816, "c": 8.269, "beta": 97.29}, "sites": [["Ti", "2e", 0.0596, 0.25, 0.3815], ["Ni", "2e", 0.1557, 0.25, 0.7122], ["Ni", "2e", 0.3694, 0.25, 0.3084], ["Ni", "2e", 0.5437, 0.25, 0.8978], ["Ni", "2e", 0.7442, 0.25, 0.487], ["Ni", "2e", 0.8447, 0.25, 0.7867], ["Ni", "2e", 0.9421, 0.25, 0.0883], ["Al", "2e", 0.2477, 0.25, 0.0224], ["Al", "2e", 0.4493, 0.25, 0.6033], ["Al", "2e", 0.6537, 0.25, 0.1907]], "relaxed_in": "r²SCAN", "starting_structure": "a calculated one from the Alexandria database"}, "values": {"mean_charges_e": {"Ti": 1.41, "Ni": -1.19, "Al": 1.9}, "charges_of_unlike_sites_e": {"Ni1": -1.21, "Ni2": -1.55, "Ni3": -1.53, "Ni4": -1.27, "Ni5": -0.41, "Ni6": -1.14}, "mean_basin_volumes_Å3": {"Ti": 9.4, "Ni": 15.1, "Al": 5.6}}, "ground_state": {"method": "r²SCAN", "program": "our DFT code", "energy_above_hull_meV_per_atom": 61, "magnetic_order": "none"}, "run_times": {"this_property": ["Our DFT code, r²SCAN single point with Bader charges (20 atoms, 378 k-points): 1.9 min on 16 vCPUs (Intel Xeon)."]}}